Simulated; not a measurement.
{"formula": "Be2Sn2As3P", "space_group": "C2", "property": "point defect", "of": {"defect": "As vacancy", "site": ["As", "2a", 0, 0.7955, 0]}, "method": {"name": "r²SCAN supercell at one k-point, searched from several starting structures in PBEsol, corrected for its size, and set against HSE06's band edges", "program": "VASP 6.6.1, with our DFT code for the band edges and the permittivity, and pydefect 0.10.1 for the correction", "known_error": "Seven anion vacancies' levels were 0.6 eV from measured ones on average; formation energies were 0.5 eV off for Schottky and Frenkel pairs, nearly all in halides, and a like calculation of neutral oxygen vacancies was 0.8 eV off."}, "values": {"host_band_gap_eV": 1.36, "stable_charges": [1, 0, -1], "transition_levels": [{"charges": "+1/0", "above_valence_band_eV": 0.57, "below_conduction_band_eV": 0.8}, {"charges": "0/-1", "above_valence_band_eV": 0.88, "below_conduction_band_eV": 0.48}], "formation_energy_with_fermi_level_at_valence_band_top_eV": {"+1": 1.11, "0": 1.68, "-1": 2.56}, "formation_energy_with_fermi_level_in_mid_gap_eV": 1.68, "growth_for_these_energies": {"favours_the_defect": "most", "chemical_potentials_from_elements_at_0_K_eV": {"As": -0.39}, "in_equilibrium_with": ["elemental Sn", "solid BeP₂ from the Materials Project", "solid BeSnAs₂ from the Materials Project", "solid Be₃P₂ (structure by analogy)"]}, "opposite_growth": {"chemical_potentials_from_elements_at_0_K_eV": {"As": -0.15}, "in_equilibrium_with": ["elemental Sn", "solid SnAs (structure by analogy)"], "adds_to_formation_energy_eV": 0.24}, "unpaired_electrons": {"+1": 0, "0": 1, "-1": 0}, "capture_of_a_carrier": {"charge_before": 1, "captures": "electron", "zero_phonon_line_eV": 0.8, "relaxation_energy_eV": 0.2, "mean_phonon_energy_meV": 29, "huang_rhys_factor": 7.0, "classical_barrier_to_nonradiative_capture_eV": 0.44, "emission_peak_if_radiative_eV": 0.59, "emission_width_at_300_K_eV": 0.25}}, "structure": {"cell": {"a": 12.473, "b": 5.562, "c": 5.561, "beta": 116.28}, "sites": [["Be", "4c", 0.1214, 0, 0.3804], ["Sn", "4c", 0.1241, 0.4876, 0.87], ["As", "2a", 0, 0.7955, 0], ["As", "4c", 0.2499, 0.7439, 0.6952], ["P", "2b", 0, 0.1954, 0.5]], "relaxed_in": "r²SCAN", "starting_structure": "a calculated one from the Open Quantum Materials Database"}, "ground_state": {"method": "r²SCAN", "program": "our DFT code", "energy_above_hull_meV_per_atom": 3, "magnetic_order": "none"}, "notes_on_the_results": {"notes": ["Charges from +3 to −1 were calculated, in a supercell of 48 atoms whose images lie 10.4 Å apart. There, at one mean-value k-point, away from Γ, VASP relaxed 13 defect structures with PBEsol, and then, with r²SCAN, the best at each charge that the defect held. A relaxation stops, often at its first step in the second functional, once it is predicted to gain under 4 meV more in the first or 8 meV in the second, and that gain is counted. One that runs out of steps may have up to 50 meV left. The size correction (after Kumagai and Oba) uses a static permittivity of 12.8 to 13.1 by axis. Of two sites it is on the one that is lowest at a charge of +3, by 0.01 eV in PBEsol. Its other charges were started only there, and on another site its levels may differ.", "Aligned by the mean electrostatic potential, HSE06's valence-band top lies 0.21 eV below r²SCAN's, and its conduction-band bottom 0.16 eV above r²SCAN's, whose gap is 0.99 eV with the supercell's settings. These values leave out spin–orbit coupling, which narrows the ground state's gap by 0.09 eV. Unless it is said below, a deep level stays put while those edges move, so its depth changes by that edge's shift.", "At a charge of +1, its 2 nearest Be (at first 2.29 Å away) move about 0.45 Å outwards, and its 2 nearest Sn (at first 2.62 Å away) move about 0.3 Å inwards. At a charge of 0, with one unpaired electron and 66% of the atoms' spin on two Sn and two As, its 2 nearest Be (at first 2.29 Å away) move about 0.4 Å outwards, and its 2 nearest Sn (at first 2.62 Å away) move about 0.35 Å inwards. At a charge of −1, its 2 nearest Be (at first 2.29 Å away) move about 0.4 Å outwards, and its 2 nearest Sn (at first 2.62 Å away) move about 0.4 Å inwards.", "These energies put the crystal 3 meV per atom above its competing phases of other formulas, which is within the functional's error, so it is taken as level with them, which narrows the chemical potentials' range or fixes them.", "At a charge of +1 the defect can capture an electron from the conduction-band bottom, which frees 0.80 eV. The atoms then move, by 3.0 amu^½ Å in mass-weighted distance, and give 0.20 eV to phonons, so the emission peaks at 0.59 eV. Of that relaxation, 0.02 eV is the correction for the cell's size, mostly for the ions' polarisation beyond it. The motion and its forces are only those within the cell. By the forces that set off that motion, the phonons' mean energy is 29 meV, and so the Huang–Rhys factor is 7.0. That makes the band 0.18 eV wide at half its height in the cold, and 0.25 eV at 300 K. The two states' parabolas cross 0.44 eV up, which is the classical barrier to capture without light. Any error in HSE06's gap passes into these energies. Stiff modes rule the phonons' mean energy, so the Huang–Rhys factor is a lower bound. In our tests in GaN, this method's emission peaks were 0.15 to 0.9 eV too low.", "The remaining notes are on the crystal's structure and ground state.", "At its size, the gap in r²SCAN is typically 20 to 40% too narrow, by our tests, and can be under half the real one."]}, "run_times": {"this_property": ["Our DFT code, r²SCAN single point (8 atoms, 48 k-points): 5 s on 4 vCPUs (AMD EPYC 9R45).", "Our DFT code, HSE06 single point with band energies (8 atoms, 5×5×5 k-mesh, bands at 3 k-points): 2.9 min on 16 vCPUs (AMD EPYC).", "Our DFT code, r²SCAN single point with band energies (8 atoms, 135 k-points, bands at 4 k-points): 10 s on 4 vCPUs (Intel Xeon 6975P-C).", "Our DFT code, r²SCAN DFPT Γ-point phonons, permittivity and Born charges with their ground state (8 atoms, 128 k-points, 432-point k-mesh for the density and further k-points of its own for the field's response): 55 s on 16 vCPUs (AMD EPYC).", "pydefect, finite-size charge corrections, 13 runs: 2 to 3 s each on 4 vCPUs, summing to 27 s.", "Its runs, timed or not, include those on the perfect crystal, and any on an element, but not those behind its hull of competing phases."]}}